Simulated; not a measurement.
{"property": "adsorption energy", "adsorbate": "ZnEt2", "adsorbate_name": "diethylzinc", "adsorbate_formula": "C4H10Zn", "surface": "Pt(111), with a quarter layer of O in fcc hollows (2×2)", "series": ["Adsorption of ZnEt2 on metals with adsorbed O, changing the metal, with its usual cover of O"], "definition": "The energy of the slab with one adsorbate, less those of the relaxed clean slab and the free adsorbate, so that a negative one means binding. It has no zero-point, thermal or spin–orbit term.", "method": "Plane-wave PAW DFT, with a dipole correction and Gaussian smearing of 0.2 eV, extrapolated to none. r²SCAN+rVV10 relaxed the slabs at a cutoff of 570 eV with a shifted 2×2 mesh, and their energies are single points with a Γ-centred 3×3 mesh. rev-vdW-DF2 and vdW-DF2 each relaxed the lowest structure and its references again, with no search of its own (so a looser form may be lower in it) and with the slab scaled to its own lattice, at 510 eV (570 for vdW-DF2). The free adsorbate is in a box, at Γ with 0.01 eV of smearing, relaxed from a conformer that the learned potential OrbMol chose. The DFT code's cutoffs are the middle of a smooth edge, and its single points have its search for lower electronic states. The slab's runs have no spin.", "slab": "The slab was cut from the bulk crystal, with 4 atomic layers. The lowest 2 are held at the bulk's places. Its cell has 64 Pt and 4 O, and one adsorbate on one side, which is 0.94 per nm².", "search": "The learned potential PET-MAD with D3 and another learned potential proposed poses from 240 starts and 48 further moves. DFT took a few steps in 17 trials, and went on to relax 8. The search was for the whole molecule, and didn't look for its reactions, whose products may lie much lower. Starts were put in contact, so a barrier may lie between the gas and a structure here.", "known_errors": "This sort of face wasn't checked against measurements. On others r²SCAN+rVV10 mostly bound small adsorbates too strongly, with mean errors of 23% for atoms, radicals and CO on bare metals, 31% for other molecules there and 41% on bare conducting compounds. Against the RPA on its own structures, on Cu, Ru, Mo and TiN, r²SCAN+rVV10 bound molecules more strongly by 0.42 eV on average (44%, in 38 cases), and atoms and radicals by 0.45 eV (12%, in 17). rev-vdW-DF2 did so by 21% and 13%. In 70 random cases, two searches that were at least as thorough as this one differed by over 0.05 eV in five (by up to 1.2 eV, or about 50%), and in a sixth only one of them found a minimum with the molecule whole. So a lower structure is missed in a few per cent or more. In 25 cases, 1.3 to 2 times the area moved the energy by 0.02 eV on average (1%), and 0.19 at most. On ten metallic faces two more held layers moved CO's and O's energies by 0.06 eV on average (2%), and by 0.13 at most.", "adsorption_energy_eV": {"r²SCAN+rVV10": -1.18, "rev-vdW-DF2": -0.9, "vdW-DF2": -0.71}, "agreement": "The 3 functionals agree on the sign. They span 0.47 eV, or 40% of r²SCAN+rVV10's value.", "lower_product_from_another_start": {"about": "So in r²SCAN+rVV10 the whole adsorbate is at best metastable. The barrier to this wasn't calculated and may be high, and other products may lie lower.", "binding": "It is split into C2H5Zn (bonded to the surface's O and Pt) and C2H5 (bonded to the surface's O). Within the adsorbate 1 Zn–C bond opened. Within the slab 2 Pt–O bonds opened.", "energy_from_the_same_zero_eV": {"r²SCAN+rVV10": -3.29, "rev-vdW-DF2": -2.9, "vdW-DF2": -2.34}}, "log10_of_the_desorption_rate_per_s": {"about": "Only an estimate, which takes the binding energy for the barrier. Its prefactor of 1e16 per second is assumed, and could be off by two or three powers of ten. Each 0.1 eV of error in the energy is about another, and r²SCAN+rVV10 mostly binds too strongly, so the true rate is probably higher, and may lie outside the range. A reaction may come first.", "150 °C": {"r²SCAN+rVV10": 2, "range_over_the_functionals": [2, 8]}, "300 °C": {"r²SCAN+rVV10": 6, "range_over_the_functionals": [6, 10]}}, "in_r²SCAN+rVV10": {"geometry": {"about": "A bond here is a distance within 0.4 Å of the sum of two covalent radii, or 0.3 Å with H.", "binding": "1 of its H is bonded to 1 Pt of the surface; its Zn is bonded to 1 O of the surface.", "bonds_to_the_surface": {"adsorbate H (which had bonds to 1 C) to surface Pt": {"ang": [1.9], "bond_index_ICOBI": [0.09]}, "adsorbate Zn (which had bonds to 2 C) to surface O (which had bonds to 3 Pt)": {"ang": [2.24], "bond_index_ICOBI": [0.07]}}, "height_of_its_lowest_C_over_the_outermost_O_ang": 1.45, "its_most_changed_bonds_free_and_adsorbed_ang": {"Zn–C": [[1.93, 1.997], [1.93, 1.949]], "C–H": [[1.096, 1.144], [1.092, 1.118], [1.092, 1.094], [1.096, 1.094]], "C–C": [[1.534, 1.511], [1.534, 1.522]]}, "angles_free_and_adsorbed_deg": {"at its bonded Zn": [[179.8], [165.8]]}, "largest_move_in_the_slab_but_for_H_ang": {"Pt": 0.07}, "shortest_distance_to_its_periodic_images_ang": 3.32}, "parts_of_the_energy_eV": {"straining_the_slab": 0.09, "straining_the_adsorbate": 0.39, "between_its_periodic_images_without_the_slab": -0.01, "joining_the_two_in_those_shapes": -1.65}, "rVV10's_term_within_the_whole_eV": -0.63, "bader_charges_e": {"net_on_the_adsorbate's_atoms": 0.34, "at_its_closest_bonds_before_and_after": {"adsorbate H (which had bonds to 1 C)": [-0.03, -0.01], "surface Pt": [-0.06, -0.01], "adsorbate Zn (which had bonds to 2 C)": [0.78, 0.87], "surface O (which had bonds to 3 Pt)": [-0.74, -0.85]}}, "dipole_of_the_free_adsorbate_debye": 0.04, "work_function_clean_and_covered_eV": [5.89, 5.1], "d_band_centre_of_the_clean_site_from_the_fermi_level_eV": {"Pt": -2.42}, "other_relaxed_structures": [{"binding": "1 of its H is bonded to 1 Pt of the surface.", "closest_bonds": ["adsorbate H (which had bonds to 1 C) to surface Pt, 1.90 Å"], "energy_from_the_same_zero_eV": -1.18}], "structure": {"about": "In Å, from the slab's nearest atom, with z along the outward normal.", "cell_ang": [[11.102, 0.0, 0.0], [-5.551, 9.615, 0.0], [0.0, 0.0, 32.0]], "adsorbate": ["Zn -0.85 -2.25 3.08", "C -0.13 0.74 3.53", "C 0.00 -0.49 2.66", "H 0.44 1.59 3.12", "H -1.17 1.05 3.62", "H 0.27 0.54 4.53", "H 1.04 -0.75 2.43", "H -0.66 -0.41 1.74", "C -2.85 -4.43 3.15", "C -1.71 -3.78 3.92", "H -2.52 -4.73 2.12", "H -3.20 -5.36 3.61", "H -3.71 -3.78 3.02", "H -2.07 -3.46 4.90", "H -0.91 -4.50 4.09"], "nearest_atoms_of_the_slab": ["Pt 0.00 0.00 0.00", "Pt -2.78 -4.82 -0.04", "O -0.01 -3.19 1.22", "O -5.57 -3.21 1.22", "Pt -1.48 -2.39 -0.01", "Pt -2.82 -0.06 0.05", "Pt 1.43 -2.39 0.01", "O -2.79 1.59 1.21", "O 2.77 1.59 1.22", "Pt 2.77 -0.06 0.07", "Pt -0.01 -4.88 0.06", "Pt 1.33 2.43 0.07", "Pt -4.15 -2.38 0.06", "Pt -1.36 2.43 0.08", "Pt -1.35 -7.19 0.08", "Pt -5.57 -4.87 0.08"]}}, "as_the_other_functionals_relaxed_it": {"rev-vdW-DF2": {"lattice_longer_by_percent": 0.7, "binding": "Its H is near enough to the surface's Pt for a long or partial bond.", "distance_from_its_H_to_Pt_ang": 1.97}, "vdW-DF2": {"lattice_longer_by_percent": 4.9, "binding": "Its H is near enough to the surface's Pt for a long or partial bond.", "distance_from_its_H_to_Pt_ang": 2.32}}, "orbital_levels_from_the_vacuum_eV": {"about": "An empty level within 1.2 eV of the vacuum is left out.", "r²SCAN+rVV10": {"free_adsorbate": {"highest_filled": -5.64}}}, "runs_below": "They are those on the slab with its adsorbate, and any that ran out of memory. The references' had like inputs, and are left out with their warnings. The first steps were stopped after six on purpose, which the DFT code can call a failure.", "run_times": ["run in the DFT code that needed more memory: 34 s on 8 vCPUs (AMD EPYC).", "relaxations with a learned potential, and not DFT (83 atoms): 37 s on one shared H100.", "search for poses with the learned potential PET-MAD-S 1.6.0 and D3 (83 atoms): 1,427 s on 16 vCPUs (AMD EPYC).", "r²SCAN+rVV10 first steps from several poses in the DFT code, 5 runs (83 atoms): 763 to 2,880 s each on 8 vCPUs (AMD EPYC, Intel Xeon).", "r²SCAN+rVV10 relaxation, 8 runs (83 atoms): 529 to 2,109 s each on 8 vCPUs (AMD EPYC, Intel Xeon).", "r²SCAN+rVV10 single point, 3 runs (83 atoms): 486 to 1,037 s each on 16 vCPUs (AMD EPYC, Intel Xeon).", "rev-vdW-DF2 relaxation, 2 runs (83 atoms): 418 to 705 s each on 8 vCPUs (AMD EPYC, Intel Xeon).", "rev-vdW-DF2 single point, 2 runs (83 atoms): 85 to 345 s each on 16 vCPUs (AMD EPYC, Intel Xeon).", "vdW-DF2 relaxation, 2 runs (83 atoms): 1,349 to 1,393 s each on 8 vCPUs (Intel Xeon).", "vdW-DF2 single point, 2 runs (83 atoms): 150 to 292 s each on 16 vCPUs (Intel Xeon)."]}